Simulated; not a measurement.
{"formula": "Zn2NiWO6", "space_group": "P2_1/c", "property": "orbital make-up of the electronic states", "method": {"name": "r²SCAN+U (U = 2.4 eV on Ni and 3 eV on W), with Löwdin's projections of the states", "program": "our DFT code", "known_error": "In our tests on eleven compounds of Cr to Ni, VASP's U, which acts on other orbitals than our DFT code's, gave the d states 1 to 9 points more of the valence edge, in one made the lowest empty state another band's, and moved the d states' centre up by up to 0.4 eV and the anion's p down by up to 0.6 in the five where those were compared, while another choice of orbitals often changes a share by 10 to 60% of itself."}, "notes": ["Our DFT code projects the states on free atoms' orbitals, made orthogonal by Löwdin's method, and our own script averages over energy, so counts and shares are approximate.", "A shell's centre is the mean energy of the middle 80% of its filled states, over all its element's atoms, and its marks are the means around their 10% and 90% points. Its count includes its share of the bonds, so a formally empty shell has one too.", "What a shell has below the lowest energy that is counted, as in the 2s bands of N, O and F, is left out, so its count can be short.", "In our tests against measurement (in arXiv:1505.05245 and arXiv:2007.11150), r²SCAN put the d states of Zn and Cd 1.6 to 3.2 eV too high.", "Energies are from the valence-band top, and states are counted down to −12 eV, or −17 for Zn 3d. A shell may have gaps between its marks, so its centre is a mean and needn't be a level. Weight in a distant band can pull a mark far out, and the centre too.", "The U lowers the filled states of the shell that it acts on and raises the empty ones, so these figures depend on its size.", "The shares of the highest filled and the lowest empty state are means over any states that are degenerate with them. Those within 0.3 eV can differ, since a flatter band nearby can outweigh that state.", "The rest of the states lies in shells that aren't named, such as most elements' outer s, or in no orbital, as between the atoms. Most metals' empty p shells aren't projected on, so their neighbours' counts and shares take in part of that weight.", "These states are calculated without spin–orbit coupling, which would split W 5d.", "The remaining notes are on the crystal's structure and ground state.", "In our tests on oxides of divalent Mn or Ni, the gap in r²SCAN with a U was mostly too narrow, by up to 1.8 eV.", "r²SCAN+U can choose the wrong magnetic order, or give one to a crystal that really has none."], "structure": {"cell": {"a": 5.164, "b": 5.19, "c": 9.149, "beta": 123.45}, "sites": [["Zn", "4e", 0.2331, 0.0324, 0.7426], ["Ni", "2a", 0, 0, 0], ["W", "2d", 0.5, 0, 0.5], ["O", "4e", 0.1456, 0.0846, 0.2624], ["O", "4e", 0.236, 0.6687, 0.0545], ["O", "4e", 0.4218, 0.1869, 0.0777]], "relaxed_in": "r²SCAN+U (U = 2.4 eV on Ni and 3 eV on W)", "starting_structure": "a calculated one from the Materials Project"}, "values": {"filled_shells": {"Zn 3d": {"electrons_per_atom": 9.9, "centre_eV": -4.76, "lower_mark_eV": -5.8, "upper_mark_eV": -2.7}, "Ni 3d": {"electrons_per_atom": 8.2, "centre_eV": -2.6, "lower_mark_eV": -5.3, "upper_mark_eV": -0.8}, "W 5d": {"electrons_per_atom": 3.0, "centre_eV": -4.76, "lower_mark_eV": -6.4, "upper_mark_eV": -1.9}, "O 2p": {"electrons_per_atom": 5.1, "centre_eV": -3.04, "lower_mark_eV": -6.0, "upper_mark_eV": -0.7}}, "shares_within_0.3_eV_of_the_valence_band_top_percent": {"O 2p": 74, "Ni 3d": 18, "Zn 3d": 4, "W 5d": 1, "the rest": 2}, "shares_within_0.3_eV_of_the_conduction_band_bottom_percent": {"W 5d": 60, "O 2p": 18, "Ni 3d": 9, "the rest": 13}, "shares_of_the_highest_filled_state_percent": {"O 2p": 72, "Ni 3d": 22, "Zn 3d": 3, "the rest": 2}, "shares_of_the_lowest_empty_state_percent": {"W 5d": 66, "O 2p": 16, "the rest": 18}}, "ground_state": {"method": "r²SCAN+U", "program": "our DFT code", "energy_above_hull_meV_per_atom": 87, "magnetic_order": "antiferromagnetic"}, "run_times": {"this_property": ["Our DFT code, r²SCAN+U single point with density of states (40 atoms, 45 k-points, 539-point k-mesh for the density of states, spin-polarised): 2.1 min on 16 vCPUs (AMD EPYC)."]}}